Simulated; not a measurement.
{"formula": "Bi3MnO7", "space_group": "Pm", "property": "refractive index and optical absorption", "method": {"name": "r²SCAN+U by independent particles, moved to HSE06's gap, without excitons, local fields, phonons or spin–orbit coupling", "program": "dft", "known_error": "We have no test on magnets, and in our tests on 54 other crystals with direct gaps over 1.2 eV, it missed the refractive index measured below the gap by 3% on average."}, "notes": ["In a magnet one shift for all transitions is crude, and those within an ion's own shell, which colour many such crystals, are missing. If p, d or f levels of Bi form a band edge, spin–orbit coupling mixes them, which can brighten a weak or forbidden transition, though not one that parity forbids.", "The onsets share the error of HSE06's gap. In our tests on 44 magnetic insulators of 3d metals, HSE06 missed the measured gap, mostly an edge of absorption, by 0.7 eV on average, and was usually too wide.", "The remaining notes are on the crystal's structure and ground state.", "In our tests on oxides, the gap in r²SCAN with a U missed measured ones by 0.5 eV on average, and was about as often too wide as too narrow.", "r²SCAN+U can choose the wrong magnetic order, or give one to a crystal that really has none."], "caution": "The crystal's structure or ground state is in some doubt; see the notes after the results.", "values": {"refractive_index_at_long_wavelengths": 2.72, "electronic_permittivity": 7.38, "refractive_index_at_589_nm": 2.79, "refractive_index_at_589_nm_by_polarisation": {"nearly perpendicular to the bc plane": 2.48, "at 7° from c": 2.85, "along b": 3.01}, "birefringence_at_long_wavelengths": 0.081, "birefringence_at_589_nm": 0.525, "abbe_number": null, "onset_of_direct_absorption_at_1_per_μm_eV": 1.32, "onset_above_band_gap_eV": 0.09, "onset_of_direct_absorption_at_10_per_μm_eV": 1.89, "direct_absorption_at_589_nm_per_μm": 7.4, "efficiency_of_an_ideal_solar_cell_0.5_μm_thick_by_direct_absorption_percent": 30.7}, "structure": {"cell": {"a": 6.487, "b": 7.452, "c": 6.576, "beta": 106.5}, "sites": [["Bi", "1a", 0, 0, 0], ["Bi", "1a", 0.4125, 0, 0.5178], ["Bi", "1b", 0.4147, 0.5, 0.5872], ["Bi", "1b", 0.923, 0.5, 0.014], ["Bi", "2c", 0.8635, 0.2435, 0.4503], ["Mn", "2c", 0.4406, 0.2568, 0.0296], ["O", "1a", 0.0234, 0, 0.3417], ["O", "1a", 0.3844, 0, 0.0758], ["O", "1a", 0.768, 0, 0.6178], ["O", "1b", 0.0367, 0.5, 0.3376], ["O", "1b", 0.4772, 0.5, 0.9599], ["O", "1b", 0.7731, 0.5, 0.694], ["O", "2c", 0.1381, 0.2891, 0.9887], ["O", "2c", 0.3916, 0.2173, 0.7351], ["O", "2c", 0.5145, 0.2882, 0.3333], ["O", "2c", 0.7539, 0.2448, 0.0814]], "relaxed_in": "r²SCAN+U (U = 1.7 eV on Mn)", "starting_structure": "a calculated one from the Alexandria database"}, "ground_state": {"method": "r²SCAN+U", "program": "dft", "energy_above_hull_meV_per_atom": 54, "magnetic_order": "antiferromagnetic"}, "notes_on_the_results": {"notes": ["Every transition is moved up by 0.61 eV, which makes the least direct gap 1.24 eV, as in HSE06. That is also its band gap, to within 0.02 eV.", "The transition across r²SCAN+U's least direct gap is forbidden or nearly so: its Kane energy 2|p|²/m is under 0.01 eV. The first transition at that point whose mean Kane energy is 1 eV or more lies 2.57 eV higher.", "The polarisations' onsets lie close together: their spread, from where one reaches 1 per μm to where all do, is 0.07 eV.", "Up to 8 eV, the mean ε₂, smoothed, has peaks of 2.7 at 1.9 eV and 6.9 at 7.2 eV.", "Light of 589 nm lies above the direct gap, so the index there is the real part of a complex one, which we haven't tested and which can change fast with the wavelength. The mean index doesn't rise from 656 nm to 486, where it is 2.92 and 2.84, so it has no Abbe number.", "Sunlight (AM1.5G) offers 38.6 mA/cm² above the band gap of 1.23 eV, of which a film 500 nm thick on a mirror, with no reflection at its front, absorbs 35.7. With only the radiative loss of a perfect absorber with that gap, a film's efficiency would be 30.7%.", "The remaining notes are on the crystal's structure and ground state.", "The crystal's relaxation began in space group C222_1 with 22 atoms in the primitive cell, and didn't keep that symmetry.", "Against the structure on which the magnetic orders were first compared, the lowest one's relaxation strains the crystal by up to 1.9% and shifts atoms by up to 0.87 Å.", "The ground state's band edges weren't searched for again with spin–orbit coupling, so its gap with that may be too wide."]}, "run_times": {"this_property": ["HSE06 single point with band energies (44 atoms, 18 k-points, bands at 7 k-points, spin-polarised): 4.6 min on 32 vCPUs (AMD EPYC).", "r²SCAN+U single point with independent-particle optics, 2 runs (44 atoms, 75 k-points, spin-polarised): 4.7 min (1 k-point for the optics, 76 empty bands) and 3.0 h (151 empty bands) on 16 vCPUs.", "Together these used 51 vCPU-hours."]}}